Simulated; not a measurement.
{"series": "Ions by the loss of F from HfHₙF2, in the gas", "what_changes": "the number of H ligands, n", "about": "These values are gathered from the members' own records, and the series may have further members that aren't given here. A pair of members is compared in the methods that have both. The methods disagree on it if two put it in opposite orders, each by more than any stated margin, and it's otherwise too close to tell if one is within that margin. Signs are counted likewise. A percentage is null where the mean size is within the margin. Agreement between methods doesn't show that they're right.", "quantities": [{"quantity": "the threshold at 0 K of dissociative attachment, with the electron on what is lost, in eV", "methods_and_checks": ["A threshold is the least energy that an electron has to bring for the parts at rest, with no barrier or resonance calculated, and a negative one means that the step gives out energy. Single points in PySCF, in a triple-zeta basis with diffuse functions (quadruple zeta for CCSD(T)), on ωB97X-D3(BJ) structures, with a shared spin–orbit shift and, unless the value is vertical, zero-point energy. A member may never have been made. Each ion has the lowest form that any start reached. Other isomers weren't searched for, and may lie lower. Thresholds of attachment aren't checked against measurements."], "members": [{"member": "e⁻ + HfF2 → HfF + F⁻", "ωB97M-V": 3.37, "PBE0-D3(BJ)": 3.36, "r²SCAN-D4": 3.57, "B2GP-PLYP-D3(BJ)": 3.4, "CCSD(T)": 3.46}, {"member": "e⁻ + HfHF2 → HfHF + F⁻", "note": "In ωB97M-V, HfHF is a mixture of spins (⟨S²⟩ is 0.15, against 0.00 for a pure singlet), and no energy is corrected for that.", "ωB97M-V": 3.62, "PBE0-D3(BJ)": 3.75, "r²SCAN-D4": 3.89, "B2GP-PLYP-D3(BJ)": 3.75, "CCSD(T)": 3.62}, {"member": "e⁻ + HfH2F2 → HfH2F + F⁻", "note": "HfH2F keeps 1 imaginary mode, of up to 115i cm⁻¹, which pushing the atoms that way didn't remove.", "ωB97M-V": 3.92, "PBE0-D3(BJ)": 3.88, "r²SCAN-D4": 3.96, "B2GP-PLYP-D3(BJ)": 3.9, "CCSD(T)": 3.93}], "agreement": {"margin": 0.05, "all methods": {"on_each_member's_sign": {"agree": 3, "disagree": 0}, "on_each_pair's_order": {"agree": 3, "disagree": 0}}, "PBE0-D3(BJ) against ωB97M-V": {"on_each_member's_sign": {"agree": 3, "disagree": 0}, "on_each_pair's_order": {"agree": 3, "disagree": 0}, "mean_difference": 0.0267, "mean_absolute_difference_as_percent_of_the_mean_size": 1.6, "mean_absolute_difference_in_changes_between_members_as_percent_of_their_mean_size": 30.9}, "r²SCAN-D4 against ωB97M-V": {"on_each_member's_sign": {"agree": 3, "disagree": 0}, "on_each_pair's_order": {"agree": 3, "disagree": 0}, "mean_difference": 0.17, "mean_absolute_difference_as_percent_of_the_mean_size": 4.7, "mean_absolute_difference_in_changes_between_members_as_percent_of_their_mean_size": 41.8}, "B2GP-PLYP-D3(BJ) against ωB97M-V": {"on_each_member's_sign": {"agree": 3, "disagree": 0}, "on_each_pair's_order": {"agree": 3, "disagree": 0}, "mean_difference": 0.0467, "mean_absolute_difference_as_percent_of_the_mean_size": 1.6, "mean_absolute_difference_in_changes_between_members_as_percent_of_their_mean_size": 27.3}, "CCSD(T) against ωB97M-V": {"on_each_member's_sign": {"agree": 3, "disagree": 0}, "on_each_pair's_order": {"agree": 3, "disagree": 0}, "mean_difference": 0.0333, "mean_absolute_difference_as_percent_of_the_mean_size": 0.9, "mean_absolute_difference_in_changes_between_members_as_percent_of_their_mean_size": 16.4}}}, {"quantity": "the threshold at 0 K of dissociative ionisation, in eV", "methods_and_checks": ["A threshold is the least energy that an electron has to bring for the parts at rest, with no barrier or resonance calculated, and a negative one means that the step gives out energy. Single points in PySCF, in a triple-zeta basis with diffuse functions (quadruple zeta for CCSD(T)), on ωB97X-D3(BJ) structures, with a shared spin–orbit shift and, unless the value is vertical, zero-point energy. A member may never have been made. Each ion has the lowest form that any start reached. Other isomers weren't searched for, and may lie lower. The check that follows covers only the members that are marked as within it. On 16 measured thresholds of dissociative ionisation (of halomethanes, three hydrides and three carbonyls), ωB97M-V is off by a mean of 0.25 eV (2.1%), which passes the limit of 3% that was set beforehand, as do its trends."], "members": [{"member": "e⁻ + HfF2 → HfF⁺ + F + 2 e⁻", "note": "In ωB97M-V, HfF⁺ is a mixture of spins (⟨S²⟩ is 0.38, against 0.00 for a pure singlet), and no energy is corrected for that.", "ωB97M-V": 13.86, "PBE0-D3(BJ)": 13.7, "r²SCAN-D4": 13.87, "B2GP-PLYP-D3(BJ)": 13.9, "CCSD(T)": 14.02}, {"member": "e⁻ + HfHF2 → HfHF⁺ + F + 2 e⁻", "ωB97M-V": 14.17, "PBE0-D3(BJ)": 14.09, "r²SCAN-D4": 14.28, "B2GP-PLYP-D3(BJ)": 14.19, "CCSD(T)": 14.22}, {"member": "e⁻ + HfH2F2 → HfH2F⁺ + F + 2 e⁻", "ωB97M-V": 14.68, "PBE0-D3(BJ)": 14.55, "r²SCAN-D4": 14.75, "B2GP-PLYP-D3(BJ)": 14.7, "CCSD(T)": 14.72}], "agreement": {"margin": 0.05, "all methods": {"on_each_member's_sign": {"agree": 3, "disagree": 0}, "on_each_pair's_order": {"agree": 3, "disagree": 0}}, "PBE0-D3(BJ) against ωB97M-V": {"on_each_member's_sign": {"agree": 3, "disagree": 0}, "on_each_pair's_order": {"agree": 3, "disagree": 0}, "mean_difference": -0.123, "mean_absolute_difference_as_percent_of_the_mean_size": 0.9, "mean_absolute_difference_in_changes_between_members_as_percent_of_their_mean_size": 9.8}, "r²SCAN-D4 against ωB97M-V": {"on_each_member's_sign": {"agree": 3, "disagree": 0}, "on_each_pair's_order": {"agree": 3, "disagree": 0}, "mean_difference": 0.0633, "mean_absolute_difference_as_percent_of_the_mean_size": 0.4, "mean_absolute_difference_in_changes_between_members_as_percent_of_their_mean_size": 12.2}, "B2GP-PLYP-D3(BJ) against ωB97M-V": {"on_each_member's_sign": {"agree": 3, "disagree": 0}, "on_each_pair's_order": {"agree": 3, "disagree": 0}, "mean_difference": 0.0267, "mean_absolute_difference_as_percent_of_the_mean_size": 0.2, "mean_absolute_difference_in_changes_between_members_as_percent_of_their_mean_size": 2.4}, "CCSD(T) against ωB97M-V": {"on_each_member's_sign": {"agree": 3, "disagree": 0}, "on_each_pair's_order": {"agree": 3, "disagree": 0}, "mean_difference": 0.0833, "mean_absolute_difference_as_percent_of_the_mean_size": 0.6, "mean_absolute_difference_in_changes_between_members_as_percent_of_their_mean_size": 14.6}}}, {"quantity": "the threshold at 0 K of dissociative attachment, with the electron on what remains, in eV", "methods_and_checks": ["A threshold is the least energy that an electron has to bring for the parts at rest, with no barrier or resonance calculated, and a negative one means that the step gives out energy. Single points in PySCF, in a triple-zeta basis with diffuse functions (quadruple zeta for CCSD(T)), on ωB97X-D3(BJ) structures, with a shared spin–orbit shift and, unless the value is vertical, zero-point energy. A member may never have been made. Each ion has the lowest form that any start reached. Other isomers weren't searched for, and may lie lower. Thresholds of attachment aren't checked against measurements."], "members": [{"member": "e⁻ + HfF2 → HfF⁻ + F", "ωB97M-V": 6.72, "PBE0-D3(BJ)": 6.36, "r²SCAN-D4": 6.56, "B2GP-PLYP-D3(BJ)": 6.71, "CCSD(T)": 6.69}, {"member": "e⁻ + HfHF2 → HfHF⁻ + F", "ωB97M-V": 6.3, "PBE0-D3(BJ)": 6.26, "r²SCAN-D4": 6.47, "B2GP-PLYP-D3(BJ)": 6.42, "CCSD(T)": 6.23}, {"member": "e⁻ + HfH2F2 → HfH2F⁻ + F", "note": "In the reference determinant of CCSD(T), HfH2F⁻ is a mixture of spins (⟨S²⟩ is 0.33, against 0.00 for a pure singlet), which makes CCSD(T) less sure.", "ωB97M-V": 6.64, "PBE0-D3(BJ)": 6.54, "r²SCAN-D4": 6.63, "B2GP-PLYP-D3(BJ)": 6.64, "CCSD(T)": 6.53}], "agreement": {"margin": 0.05, "all methods": {"on_each_member's_sign": {"agree": 3, "disagree": 0}, "on_each_pair's_order": {"agree": 2, "disagree": 1}}, "PBE0-D3(BJ) against ωB97M-V": {"on_each_member's_sign": {"agree": 3, "disagree": 0}, "on_each_pair's_order": {"agree": 2, "disagree": 1}, "mean_difference": -0.167, "mean_absolute_difference_as_percent_of_the_mean_size": 2.5, "mean_absolute_difference_in_changes_between_members_as_percent_of_their_mean_size": 76.2}, "r²SCAN-D4 against ωB97M-V": {"on_each_member's_sign": {"agree": 3, "disagree": 0}, "on_each_pair's_order": {"agree": 2, "disagree": 1}, "mean_difference": 0.0, "mean_absolute_difference_as_percent_of_the_mean_size": 1.7, "mean_absolute_difference_in_changes_between_members_as_percent_of_their_mean_size": 78.6}, "B2GP-PLYP-D3(BJ) against ωB97M-V": {"on_each_member's_sign": {"agree": 3, "disagree": 0}, "on_each_pair's_order": {"agree": 3, "disagree": 0}, "mean_difference": 0.0367, "mean_absolute_difference_as_percent_of_the_mean_size": 0.7, "mean_absolute_difference_in_changes_between_members_as_percent_of_their_mean_size": 31.0}, "CCSD(T) against ωB97M-V": {"on_each_member's_sign": {"agree": 3, "disagree": 0}, "on_each_pair's_order": {"agree": 3, "disagree": 0}, "mean_difference": -0.07, "mean_absolute_difference_as_percent_of_the_mean_size": 1.1, "mean_absolute_difference_in_changes_between_members_as_percent_of_their_mean_size": 19.0}}}]}